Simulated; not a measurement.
{"molecule": "SiMe(NC4H8)", "what": "The cross section and rate for the ionisation of methyl(pyrrolidino)silicon by electrons, with its polarisability, in the gas", "formula": "C5H11NSi", "ligands": {"Me": "methyl", "NC4H8": "pyrrolidino"}, "about": "Each species is calculated as one molecule in vacuum, in its lowest form found. Molecules are chosen to fill series, and some have never been made.", "series": ["The ions of SiMeX, in the gas", "The ions of SiMeₙ(NC4H8), in the gas"], "method": {"structure": "The lowest form found of the neutral, a singlet, from starts that the learned potential OrbMol-v2 proposed. It was relaxed in ωB97X-D3(BJ), in PySCF.", "cross_section": "The binary-encounter-Bethe (BEB) model of Kim and Rudd (Phys. Rev. A 50, 3954), a formula with no fitted constant, on the binding and kinetic energies of Hartree–Fock orbitals from PySCF 2.15.1. Those are in def2-TZVP. The level with the largest share (96%) of the orbital that ωB97X-D3(BJ)'s ion lacks is moved to ωB97M-V's vertical ionisation energy, as is any that lies above that, and the others keep Hartree–Fock's energies, which are often too deep. The rates depend strongly on those levels, so they're rougher than the peak. It's the total over all the ions that a collision gives, but leaves out excitation followed by autoionisation. Orbitals of like energies are listed together. Atoms beyond Ne have that basis uncontracted, and SBKJC core potentials, after Huo and Kim (Chem. Phys. Lett. 319, 576). Ionisation from those cores is left out.", "on_G₀W₀'s_levels": "The same sum, on ωB97X-D3(BJ)'s orbitals in that basis, with their binding energies from PySCF's G₀W₀ (density-fitted, by analytic continuation), and with no level moved. Each estimates a band of the photoelectron spectrum, without spin–orbit coupling, though beyond about 20 eV a real band often breaks up into satellites. Levels that DFT puts deeper than 40 eV only keep DFT's energies, and are marked so. A level's make-up is Löwdin's, in the free atoms' orbitals.", "dipole_and_polarisability": "ωB97M-V without its VV10 term, in PySCF, with all electrons in x2c-TZVPPall and diffuse functions. The polarisability is the electronic part alone, from the dipole in small static fields."}, "checks_against_measurements": ["On 13 measured peak cross sections of main-group molecules (etchants, CO2 and halides of Si, Ga, Ge and Sn), BEB on Hartree–Fock's levels is off by a mean of 1.54 Å² (20.6%), and it misses the limits that were set beforehand (20% in values, 50% in their differences, and 85% of those with the right sign). Its mean signed error is -9.8%, and its largest is 3.71 Å². Its differences between related molecules are 38% off, and 10 of the 11 that are clearly not zero have the right sign. On those 13, BEB on G₀W₀'s levels is off by 22.7%, and misses the limits too. On 7 more (alcohols, oxides of nitrogen and C2H2), which are too few to judge, the two are off by 12.5% and 20.6%, or 16.1% and 19.5% with a rough value for SiMe4.", "The rates, and the cross sections away from the peak, aren't checked.", "On 240 measured photoelectron bands up to 20 eV, of 50 small closed-shell molecules with no metal (matched in order), G₀W₀ is off by a mean of 0.24 eV (1.6%) and at most 1.0 eV, which passes the limit of 3% that was set beforehand. On 58 measured first bands of closed shells, many with heavy atoms, G₀W₀ is off by a mean of 0.15 eV (1.3%) and at most 0.5 eV, which passes the limit of 3% that was set beforehand. Radicals' aren't checked.", "On 16 measured polarisabilities (of hydrides, halides, three metallocenes and OsO4), ωB97M-V is off by a mean of 0.31 Å³ (3.6%), which passes the limit of 6% that was set beforehand, as do its trends. It had no case like this one, so this counts as unchecked."], "vertical_ionisation_energy_eV": {"ωB97M-V": 7.89, "PBE0-D3(BJ)": 7.68, "r²SCAN-D4": 7.57, "B2GP-PLYP-D3(BJ)": 7.75, "CCSD(T)": 7.89}, "Hartree–Fock_orbitals_[binding_eV,kinetic_eV,electrons]": [[8.2, 17.7, 2, "moved to the ionisation energy"], [9.9, 38.4, 2], [12.4, 35.2, 2], [12.8, 29.9, 2], [13.3, 34.3, 4], [14.5, 29.2, 2], [14.7, 32.3, 2], [14.8, 26.9, 2], [15.2, 27.6, 2], [15.6, 28.4, 2], [16.1, 27.4, 2], [18.1, 24.7, 2], [19.0, 27.9, 2], [21.8, 36.2, 4], [25.2, 32.1, 2], [26.8, 37.4, 2], [28.1, 39.8, 2], [33.1, 43.1, 2], [305.6, 435.9, 10], [423.1, 601.9, 2]], "BEB_cross_section_Å²": {"8 eV": 0.0358, "10 eV": 0.714, "12 eV": 1.56, "15 eV": 3.22, "20 eV": 7.17, "30 eV": 12.9, "50 eV": 17.5, "70 eV": 18.3, "100 eV": 17.7, "200 eV": 13.8, "500 eV": 8.01, "1000 eV": 4.83}, "its_peak": {"eV": 71, "Å²": 18.3}, "BEB_rate_coefficient_for_Maxwellian_electrons_m³_per_s": {"kT = 2 eV": {"value": 8.7e-16, "with_the_methods'_highest_and_lowest_ionisation_energies": [8.7e-16, 1e-15]}, "kT = 3 eV": {"value": 5.3e-15, "with_the_methods'_highest_and_lowest_ionisation_energies": [5.3e-15, 5.9e-15]}, "kT = 5 eV": {"value": 2.8e-14, "with_the_methods'_highest_and_lowest_ionisation_energies": [2.8e-14, 3e-14]}, "kT = 10 eV": {"value": 1.3e-13, "with_the_methods'_highest_and_lowest_ionisation_energies": [1.3e-13, 1.4e-13]}}, "on_G₀W₀'s_levels": {"G₀W₀_levels_[binding_eV,kinetic_eV,electrons,make-up]": [[8.1, 19.4, 2, "47% Si 3p, 30% Si 3s"], [9.1, 38.6, 2, "61% N 2p"], [11.5, 36.5, 2, "51% C 2p, 23% N 2p"], [12.2, 30.3, 2, "51% C 2p, 47% H 1s"], [12.4, 35.3, 4, "76% C 2p"], [13.7, 29.5, 4, "56% C 2p, 32% H 1s"], [14.0, 29.6, 4, "52% C 2p, 26% H 1s"], [14.4, 28.2, 2, "57% C 2p"], [15.0, 28.3, 2, "60% C 2p, 29% H 1s"], [16.7, 25.2, 2, "62% C 2p, 21% H 1s"], [17.3, 28.0, 2, "41% C 2p, 24% N 2p"], [19.5, 35.8, 2, "30% C 2p, 30% C 2s"], [19.6, 38.4, 2, "26% C 2s, 26% C 2p"], [22.1, 32.7, 2, "51% C 2s, 36% H 1s"], [23.5, 38.4, 2, "53% C 2s, 22% H 1s"], [24.3, 40.8, 2, "42% C 2s, 21% C 2p"], [28.1, 43.5, 2, "35% N 2s, 33% C 2s"], [279.7, 435.5, 10, "99% C 1s", "DFT's"], [392.0, 601.4, 2, "100% N 1s", "DFT's"]], "BEB_cross_section_Å²": {"10 eV": 0.711, "12 eV": 1.61, "15 eV": 3.85, "20 eV": 8.41, "30 eV": 14.8, "50 eV": 19.7, "70 eV": 20.4, "100 eV": 19.6, "200 eV": 15.2, "500 eV": 8.74, "1000 eV": 5.26}, "its_peak": {"eV": 68, "Å²": 20.4}, "BEB_rate_coefficient_for_Maxwellian_electrons_m³_per_s": {"kT = 2 eV": 9.1e-16, "kT = 3 eV": 5.9e-15, "kT = 5 eV": 3.3e-14, "kT = 10 eV": 1.5e-13}, "agreement": "Its first level, at 8.07 eV, is 2% above ωB97M-V's vertical ionisation energy. Its peak is 11% above that on Hartree–Fock's levels, and its rate at kT = 3 eV is 11% above theirs."}, "in_ωB97M-V": {"dipole_moment_D": 2.38, "mean_polarisability_Å³": 15.1}, "atoms_in_ωB97X-D3(BJ)_Å": "Si 0.000 0.000 0.000; C -1.152 1.503 0.203; H -1.384 1.683 1.268; H -0.683 2.414 -0.198; H -2.115 1.355 -0.318; C -2.661 -2.494 1.830; C -1.284 -3.150 1.974; C -0.563 -2.621 0.737; N -1.006 -1.221 0.647; C -2.341 -1.100 1.261; H -3.224 -2.443 2.773; H -3.270 -3.067 1.112; H -0.777 -2.790 2.884; H -1.325 -4.249 2.015; H 0.534 -2.676 0.794; H -0.883 -3.191 -0.155; H -3.093 -0.773 0.525; H -2.318 -0.341 2.059", "run_times": ["ωB97X-D3(BJ) relaxations of a neutral species, with its vibrations, and its single points in four functionals and with spin–orbit coupling, and its ions at that structure, its Hartree–Fock orbitals and its dipole in small fields, in PySCF (18 atoms): 717 s on 8 vCPUs (AMD EPYC).", "ωB97X-D3(BJ) single points of a neutral and its cation, with the neutral's Hartree–Fock orbitals and G0W0 levels, in PySCF (18 atoms): 82 s on 8 vCPUs (AMD EPYC)."]}